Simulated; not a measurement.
{"formula": "Sc3RuGa2", "space_group": "P4/mmm", "property": "surface energy and work function", "of": {"face": "(1 0 0)", "termination": "half a plane of Sc, with RuGa2 at 1.65 Å beneath it as cut"}, "method": {"name": "r²SCAN on a slab", "program": "dft", "known_error": "In our r²SCAN tests, work functions were 0.2 eV too low on average and up to 0.7 (37 faces of 16 crystals), and five elements' mean surface energies within 21% of measurement; compounds' are untested."}, "notes": ["The surface stress is rough: in our test on one face of a metal, it went from 0.8 to 1.9 N/m with the mesh and the thickness.", "The cut leaves half of one plane on each side, and a face that ends in a whole plane can have very different values.", "The cut breaks 24.7 Sc–Ga (2.88 to 2.91 Å), 12.3 Sc–Ru (2.78 Å), 12.3 Sc–Sc (3.00 to 3.30 Å) and 6.2 Ga–Ga (3.30 Å) bonds per nm², for the two new faces together.", "The slab is bare and stoichiometric. A learned potential (PET-OMat) chose its cut and starting positions, from which r²SCAN relaxed it. A reconstruction may have been missed, and no other thickness was tried."], "values": {"surface_energy_J_per_m2": 1.87, "work_function_eV": 3.04, "tensile_surface_stress_averaged_over_directions_N_per_m": 2.0, "outer_atoms_move_out_from_slab_middle_A": {"Sc": -0.17}}, "structure": {"cell": {"a": 3.304, "c": 9.819}, "sites": [["Sc", "1a", 0, 0, 0], ["Sc", "2g", 0, 0, 0.3474], ["Ru", "1d", 0.5, 0.5, 0.5], ["Ga", "2h", 0.5, 0.5, 0.1765]], "relaxed_in": "r²SCAN", "starting_structure": "a calculated one from the Open Quantum Materials Database", "slab": {"atoms": 60, "thickness_A": 16.5, "surface_cell": {"a": 3.3, "b": 19.64, "gamma": 90.0}}}, "ground_state": {"method": "r²SCAN", "program": "dft", "energy_above_hull_meV_per_atom": 0, "magnetic_order": "none"}, "notes_on_the_results": {"notes": ["Another cut of this face gives 1.93 J/m², as the mean of its two sides."]}, "run_times": {"this_property": ["The learned potential PET-OMat, first guess at the structure, which DFT may not use (6 atoms): 24 s on 4 vCPUs (Intel Xeon).", "The learned potential PET-OMat, screening and relaxations of candidate slabs, 3 runs (at most 112 atoms): from 25 s (1 face) to 2.3 min (14 faces) on 16 vCPUs (Intel Xeon), summing to 3.4 min.", "r²SCAN relaxation in a fixed cell, 4 runs (cell with vacuum): from 18 s (12 atoms, 121 k-points, 4 steps) to 59 s (30 atoms, 44 k-points, 5 steps) on 16 vCPUs, summing to 2.6 min.", "r²SCAN single point, 4 runs: from 18 s (6 atoms, 2,023 k-points) to 2.0 min (6 atoms, 2,142 k-points) on 4 vCPUs (Intel Xeon), summing to 4.6 min.", "r²SCAN single point, 4 runs: from 16 s (12 atoms, 1,020 k-points) to 2.1 min (60 atoms, 51 k-points, cell with vacuum) on 16 vCPUs, summing to 4.2 min.", "Together these used 3.1 vCPU-hours.", "These runs were for 4 cuts of its faces together."]}}